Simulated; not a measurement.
{"formula": "C2H8I3NSn", "space_group": "Pna2_1", "property": "orbital make-up of the electronic states", "method": {"name": "r²SCAN+rVV10, with Löwdin's projections of the states", "program": "our DFT code", "known_error": "In our tests on 61 crystals, our DFT code and VASP agreed within 0.05 eV on a centre and 1 point on a share nine times in ten, but another choice of orbitals often changes a share by 10 to 60% of itself, and typically moves a centre by 0.1 eV, or by 0.3 for an early metal's d and 0.7 for a metal's p."}, "notes": ["Our DFT code projects the states on free atoms' orbitals, made orthogonal by Löwdin's method, and our own script averages over energy, so counts and shares are approximate.", "A shell's centre is the mean energy of the middle 80% of its filled states, over all its element's atoms, and its marks are the means around their 10% and 90% points. Its count includes its share of the bonds, so a formally empty shell has one too.", "Energies are from the valence-band top, and states are counted down to −12 eV, or −17 for Sn 5s. A shell may have gaps between its marks, so its centre is a mean and needn't be a level. Weight in a distant band can pull a mark far out, and the centre too.", "The shares of the highest filled and the lowest empty state are means over any states that are degenerate with them. Those within 0.3 eV can differ, since a flatter band nearby can outweigh that state.", "The rest of the states lies in shells that aren't named, such as most elements' outer s, or in no orbital, as between the atoms.", "These states are calculated without spin–orbit coupling, which would split I 5p and Sn 5p.", "The remaining notes are on the crystal's structure and ground state.", "The gap in r²SCAN+rVV10 is typically 20 to 30% too narrow, by our tests.", "With spin–orbit coupling a gap in r²SCAN+rVV10 is usually too narrow, so it needn't be nearer the real one than the gap without."], "caution": "Some of these results are doubtful; see the notes after them.", "values": {"filled_shells": {"N 2p": {"electrons_per_atom": 3.1, "centre_eV": -8.65, "lower_mark_eV": -10.3, "upper_mark_eV": -5.5}, "H 1s": {"electrons_per_atom": 0.5, "centre_eV": -6.31, "lower_mark_eV": -9.7, "upper_mark_eV": -5.3}, "Sn 5s": {"electrons_per_atom": 2.0, "centre_eV": -5.39, "lower_mark_eV": -7.9, "upper_mark_eV": -0.4}, "Sn 5p": {"electrons_per_atom": 1.5, "centre_eV": -2.77, "lower_mark_eV": -3.4, "upper_mark_eV": -1.5}, "C 2p": {"electrons_per_atom": 3.1, "centre_eV": -6.28, "lower_mark_eV": -9.0, "upper_mark_eV": -5.3}, "I 5p": {"electrons_per_atom": 5.4, "centre_eV": -1.87, "lower_mark_eV": -3.4, "upper_mark_eV": -0.9}}, "shares_within_0.3_eV_of_the_valence_band_top_percent": {"I 5p": 71, "Sn 5s": 22, "Sn 5p": 5, "the rest": 1}, "shares_within_0.3_eV_of_the_conduction_band_bottom_percent": {"Sn 5p": 63, "I 5p": 20, "H 1s": 2, "C 2p": 1, "Sn 5s": 1, "the rest": 13}, "shares_of_the_highest_filled_state_percent": {"I 5p": 69, "Sn 5s": 23, "Sn 5p": 5, "the rest": 2}, "shares_of_the_lowest_empty_state_percent": {"Sn 5p": 58, "I 5p": 23, "H 1s": 2, "C 2p": 2, "the rest": 16}}, "structure": {"cell": {"a": 14.314, "b": 8.693, "c": 8.151}, "sites": [["N", "4a", 0.185, 0.0733, 0], ["H", "4a", 0.0621, 0.9463, 0.0379], ["H", "4a", 0.1081, 0.079, 0.7808], ["H", "4a", 0.1581, 0.1769, 0.0385], ["H", "4a", 0.2077, 0.955, 0.7789], ["H", "4a", 0.1376, 0.9595, 0.2122], ["H", "4a", 0.1678, 0.8371, 0.0434], ["H", "4a", 0.2226, 0.1591, 0.7675], ["H", "4a", 0.2538, 0.0735, 0.0366], ["Sn", "4a", 0.0032, 0.508, 0.1976], ["C", "4a", 0.1807, 0.0661, 0.8178], ["C", "4a", 0.1343, 0.9442, 0.08], ["I", "4a", 0.0766, 0.7565, 0.5061], ["I", "4a", 0.1083, 0.2806, 0.4077], ["I", "4a", 0.1702, 0.4941, 0.9122]], "relaxed_in": "r²SCAN+rVV10", "starting_structure": "a measured one from the Crystallography Open Database"}, "ground_state": {"method": "r²SCAN+rVV10", "program": "our DFT code", "energy_above_hull_meV_per_atom": 51, "magnetic_order": "none"}, "notes_on_the_results": {"notes": ["What a shell has below the lowest energy that is counted, as in the 2s bands of N, O and F, is left out, so its count can be short. That limit may run through a band here, so the marks and centres of N 2p may depend on it.", "The remaining notes are on the crystal's structure and ground state.", "The crystal's relaxation moved far from the starting structure.", "The ground state's band edges weren't searched for again with spin–orbit coupling, so its gap with that may be too wide."]}, "run_times": {"this_property": ["Our DFT code, r²SCAN+rVV10 single point with density of states (60 atoms, 3×3×3 k-mesh, 196-point k-mesh for the density of states): 5.8 min on 16 vCPUs (AMD EPYC)."]}}